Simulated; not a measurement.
{"formula": "CuSb2Xe4F20", "space_group": "I-4", "property": "refractive index and optical absorption", "method": {"name": "r²SCAN+rVV10 by independent particles, moved to HSE06's gap, without excitons, local fields, phonons or spin–orbit coupling", "program": "dft", "known_error": "We have no test on magnets, and in our tests on 54 other crystals with direct gaps over 1.2 eV, it missed the refractive index measured below the gap by 3% on average."}, "notes": ["The onsets share the error of HSE06's gap. In our tests on 44 magnetic insulators of 3d metals, HSE06 missed the measured gap, mostly an edge of absorption, by 0.7 eV on average, and was usually too wide.", "Coordinates of k are in the reciprocal axes of the conventional cell.", "The remaining notes are on the crystal's structure and ground state.", "Without a U, the gap in r²SCAN+rVV10 of a compound with moments on an open d shell can be several times too narrow.", "r²SCAN+rVV10 can choose the wrong magnetic order, or give one to a crystal that really has none."], "caution": "Some of these results are doubtful; see the notes after them.", "values": {"refractive_index_at_long_wavelengths": 1.52, "electronic_permittivity": 2.32, "refractive_index_at_589_nm": 1.54, "refractive_index_at_589_nm_by_polarisation": {"across c": 1.54, "along c": 1.53}, "birefringence_at_long_wavelengths": 0.009, "birefringence_at_589_nm": 0.011, "abbe_number": 56, "onset_of_direct_absorption_at_1_per_μm_eV": 5.44, "onset_above_band_gap_eV": 0.93, "onset_of_direct_absorption_at_10_per_μm_eV": 6.82, "direct_absorption_at_589_nm_per_μm": 0, "efficiency_of_an_ideal_solar_cell_0.5_μm_thick_by_direct_absorption_percent": 0.0}, "structure": {"cell": {"a": 10.731, "c": 8.249}, "sites": [["Cu", "2a", 0, 0, 0], ["Sb", "2b", 0, 0, 0.5], ["Sb", "2c", 0, 0.5, 0.25], ["Xe", "8g", 0.1553, 0.2727, 0.8675], ["F", "4e", 0, 0, 0.2676], ["F", "4f", 0, 0.5, 0.0196], ["F", "8g", 0.0265, 0.1757, 0.0161], ["F", "8g", 0.0512, 0.1683, 0.503], ["F", "8g", 0.1176, 0.6312, 0.2558], ["F", "8g", 0.1361, 0.768, 0.7755]], "relaxed_in": "r²SCAN+rVV10", "starting_structure": "a measured one from the Crystallography Open Database"}, "ground_state": {"method": "r²SCAN+rVV10", "program": "dft", "energy_above_hull_meV_per_atom": 0, "magnetic_order": "ferromagnetic", "kind_of_order_is_decided_in_this_method": false}, "notes_on_the_results": {"notes": ["Every transition is moved up by 3.07 eV, which makes the least direct gap 4.53 eV, as in HSE06. That is also its band gap, to within 0.02 eV.", "The transition across r²SCAN+rVV10's least direct gap, at the zone-boundary point k = (1, 0, 0), is forbidden or nearly so: its Kane energy 2|p|²/m is under 0.01 eV. No transition at that point up to 3.0 eV higher has a mean Kane energy of 1 eV.", "Direct absorption that is under 1 per μm, but can still matter in a thick piece, begins at the least direct gap of 4.53 eV.", "Some polarisation reaches 1 per μm at 5.44 eV, but from 5.52 to 5.70 eV none does, and only at 5.89 eV do they all. By axis, it is first reached at 5.44 eV across c and 5.89 eV along c. In between, the strongest absorption falls back to 0.09 per μm, at 5.56 eV.", "Up to 12 eV, the mean ε₂, smoothed, has peaks of 0.31 at 5.9 eV, 0.96 at 7.8 eV, 3.4 at 9.3 eV and 1.3 at 11.0 eV.", "The shift exceeds the gap that it corrects, so the strength of the absorption near the edge is uncertain. Where that absorption is strong, the index is uncertain too, even at long wavelengths. In a magnet one shift for all transitions is crude, and those within an ion's own shell, which colour many such crystals, are missing. Local fields would lower the index and the absorption most for light polarised perpendicular to its chains. If p, d or f levels of Sb and Xe form a band edge, spin–orbit coupling mixes them, which can brighten a weak or forbidden transition, though not one that parity forbids, and can shrink the spread between polarisations.", "A weaker band lies below the main absorption, and the onset at 1 per μm may be either's.", "The remaining notes are on the crystal's structure and ground state.", "Its volume ends 7% smaller than in the measured structure from which it began. The calculation leaves out thermal and zero-point expansion.", "The magnetic order is undecided, since the lowest states are too close to rank with confidence. The spins lie 8.2 Å or more apart and hardly couple, so they would be paramagnetic at all but the lowest temperatures."]}, "run_times": {"this_property": ["HSE06 single point with band energies (27 atoms, 3×3×3 k-mesh, bands at 6 k-points, spin-polarised): 3.6 min on 16 vCPUs (AMD EPYC).", "r²SCAN+rVV10 single point with independent-particle optics, 2 runs (27 atoms, 6×6×6 k-mesh, spin-polarised): 2.8 min (1 k-point for the optics, 37 empty bands) and 21 min (95 empty bands) on 16 vCPUs (AMD EPYC).", "Together these used 7.3 vCPU-hours."]}}